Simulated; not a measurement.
{"formula": "YAl7N8", "space_group": "Cm", "property": "spontaneous polarisation and its reversal", "method": {"name": "r²SCAN, by the Berry phase along a path from a relaxed non-polar structure, at 0 K", "program": "The DFT code, with our own scripts for that structure, the path, the branch and the barrier", "known_error": "In our tests on 22 ferroelectric phases, the polarisation at 0 K was typically 28% from the one measured at finite temperature and usually too high, by half or more in all five with barriers under 5 meV per atom. At worst it was 6.6 times the measured one in SrBi₂Ta₂O₉ and 3.5 times in Sn₂P₂S₆, or 1.9 and 2.3 times other published values, which we took up only after seeing those misses. No measurement tests the barrier or the field."}, "notes": ["The polarisation by this route is the change from the reference, a non-polar structure halfway to the reversed crystal, on the one branch that the Berry phase follows over 7 points of a path from there to the crystal, which are interpolated and not relaxed. It is the charge that this route carries, and one that moves other atoms, or turns whole molecules, can give another size or the opposite sign.", "A reference has to be non-polar with this model's order of the atoms, which can rule out the usual route, so the disordered alloy's barrier may be far lower. Two orders of one nitride alloy gave us 169 and 404 meV per atom.", "The components add as vectors along the cell's oblique axes, and so aren't projections.", "The reference was relaxed with its symmetry held, and is given with its own axes, origin and order of sites.", "The ideal field comes from the path's steepest slope of the energy against the polarisation, with the whole crystal turning over at once. Real crystals switch at far lower fields, by moving the walls between domains, if they don't break down first.", "Of four far references that were found, DFT was given only the two that a learned potential, PET-OMat, chose after relaxing each itself. No value here is the potential's.", "The remaining notes are on the crystal's structure and ground state.", "The gap in r²SCAN is typically 20 to 30% too narrow, by our tests."], "caution": "Some of these results are doubtful; see the notes after them.", "values": {"spontaneous_polarisation_μC_per_cm2": null, "switching_barrier_upper_bound_meV_per_atom": 284, "polar_well_depth_upper_bound_meV_per_atom": 164, "ideal_switching_field_upper_bound_MV_per_cm": 163, "polarisation_by_this_route_μC_per_cm2": 58.2, "its_components_along_the_axes_μC_per_cm2": {"a": 57.7, "c": -0.8}, "quanta_between_branches_μC_per_cm2": {"a": 90.4, "c": 66.6}, "shifts_along_the_polarisation_Å": {"Y": -0.68, "Al1": 0.97, "Al2": 0.95, "Al3": 0.96, "Al4": 0.22, "Al5": -0.2, "N1": -0.26, "N2": -0.24, "N3": 0.06, "N4": -0.64, "N5": 0.19, "N6": 0.36}, "reference_band_gap_eV": 2.98, "reference_energy_above_the_crystal_meV_per_atom": 233, "reference_structure": {"space_group": "P-1", "cell": {"a": 6.136, "b": 6.136, "c": 6.227, "alpha": 78, "beta": 61.58, "gamma": 69.39}, "sites": [["Y", "1a", 0, 0, 0], ["Al", "1c", 0, 0.5, 0], ["Al", "2i", 0.1067, 0.1634, 0.4157], ["Al", "2i", 0.4324, 0.8079, 0.5584], ["Al", "2i", 0.4895, 0.6763, 0.0903], ["N", "2i", 0.1989, 0.2451, 0.0938], ["N", "2i", 0.2473, 0.1533, 0.6197], ["N", "2i", 0.2473, 0.8089, 0.3902], ["N", "2i", 0.3455, 0.6531, 0.8745]]}}, "structure": {"cell": {"a": 10.182, "b": 6.377, "c": 7.505, "beta": 132.21}, "sites": [["Y", "2a", 0, 0, 0], ["Al", "2a", 0.0957, 0, 0.6747], ["Al", "2a", 0.5066, 0, 0.017], ["Al", "2a", 0.5782, 0, 0.6701], ["Al", "4b", 0.2526, 0.2555, 0.5069], ["Al", "4b", 0.3453, 0.2474, 0.1841], ["N", "2a", 0.219, 0, 0.0078], ["N", "2a", 0.285, 0, 0.6752], ["N", "2a", 0.7011, 0, 0.0124], ["N", "2a", 0.7467, 0, 0.6391], ["N", "4b", 0.0348, 0.2706, 0.1953], ["N", "4b", 0.4445, 0.2547, 0.5126]], "relaxed_in": "r²SCAN", "starting_structure": "an ordered model of a disordered alloy, made by putting other elements into a structure from the Materials Project or the Crystallography Open Database and relaxing it with the learned potential PET-OMat"}, "ground_state": {"method": "r²SCAN", "program": "dft", "energy_above_hull_meV_per_atom": 152, "magnetic_order": "none"}, "notes_on_the_results": {"notes": ["The polarisation is given as this route's and not as the crystal's, since another route gives a different one, and might be the easier if the paths were relaxed.", "The shifts of the crystal's sites run from the reference to the crystal, and are measured from the mean of the N atoms. The largest shift in any direction is 1.17 Å, of Y.", "The path has a hump, 54% of the way from the crystal to the reference. It may be far smaller or absent on a better path, and another route could be easier. Without the hump, the barrier would be the reference's own height.", "The path has a gap at every point that was calculated.", "Another reference, in space group Cmmm, lies 164 meV per atom above the crystal, so the polar well is at most that deep. Its unrelaxed path's barrier is 306 meV per atom. By that route the polarisation would be 126 μC/cm² along [1 0 −0.01], since other atoms end in other places, and so more or less charge is carried across the crystal.", "The search went on to far references, which take a large shear, or a shift of over 1.2 Å for some atom or 0.56 Å as a root mean square. Their paths' values are printed only for comparison, since a real crystal may well not switch by so long a route.", "A far one, in space group Fm-3m, lies 195 meV per atom above the crystal. Its unrelaxed path's barrier is 326 meV per atom, and it carries 126 μC/cm².", "A far one, in space group C2/m, lies 367 meV per atom above the crystal. Its unrelaxed path's barrier is 523 meV per atom, and it carries 126 μC/cm²."]}, "run_times": {"this_property": ["r²SCAN relaxation, 7 runs (16 atoms): from 5 s (4×4×4 k-mesh, 2 steps) to 12 s (4×4×4 k-mesh, 10 steps) on 16 vCPUs (AMD EPYC), summing to 52 s.", "r²SCAN relaxation, 2 runs (16 atoms): 6 s (75 k-points, 5 steps) and 11 s (45 k-points, 11 steps) on 4 vCPUs (AMD EPYC).", "r²SCAN single point, 2 runs (16 atoms): 8 s (256 k-points) and 9 s (6×6×6 k-mesh) on 16 vCPUs (AMD EPYC).", "r²SCAN single point (16 atoms, 300 k-points): 9 s on 4 vCPUs (AMD EPYC).", "r²SCAN single point with band energies, 8 runs (16 atoms): from 5 s (60 k-points, bands at 10 k-points) to 8 s (4×4×4 k-mesh, bands at 15 k-points) on 4 vCPUs (AMD EPYC), summing to 49 s.", "r²SCAN single point with band energies, 3 runs (16 atoms): from 5 s (63 k-points, bands at 135 k-points) to 9 s (4×4×4 k-mesh, bands at 228 k-points) on 16 vCPUs (AMD EPYC), summing to 20 s.", "r²SCAN single point with Berry-phase polarisation, 24 runs (16 atoms): from 10 s to 32 s (both of those: 5×5×5 k-mesh) on 4 vCPUs (AMD EPYC), summing to 8.7 min.", "r²SCAN single point with Berry-phase polarisation, 12 runs (16 atoms): from 9 s (5×5×5 k-mesh) to 39 s (7×7×7 k-mesh) on 16 vCPUs, summing to 4.6 min.", "The learned potential PET-OMat, screening of polarisation-switching paths (16 atoms, 4 paths): 35 s on 4 vCPUs (AMD EPYC).", "Together these used 2.3 vCPU-hours."]}}